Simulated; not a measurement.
{"formula": "K3NaAg2P2", "space_group": "Pm", "property": "spin–orbit splittings at the band edges", "method": {"name": "r²SCAN with spin–orbit coupling", "program": "dft", "known_error": "In our tests on 11 semiconductors with no atom heavier than tellurium, r²SCAN's split-off energies were typically 5% under the measured ones (in Carrier and Wei, arXiv:cond-mat/0403409), while its gaps are usually too narrow, and its spin splittings have had only one test against measurement (Sakano et al., arXiv:1205.3005)."}, "notes": ["The bands, and so the gap, were made self-consistent with spin–orbit coupling, with no atom moved.", "Coordinates of k are in the reciprocal axes of the conventional cell.", "The remaining notes are on the crystal's structure and ground state.", "The gap in r²SCAN+rVV10 is typically 20 to 30% too narrow, by our tests."], "values": {"r²SCAN_gap_without_the_coupling_eV": 1.31, "r²SCAN_gap_with_the_coupling_eV": 1.3, "valence_top_at": "zone-boundary point k = (0.5, 0, −0.5)", "conduction_bottom_at": "Γ", "valence_spin_splitting_meV": 0, "valence_spin_splitting_coefficient_α_eV_Å": "under 0.05", "conduction_spin_splitting_meV": 0, "conduction_spin_splitting_coefficient_α_eV_Å": 0.17}, "structure": {"cell": {"a": 6.013, "b": 5.771, "c": 6.166, "beta": 102.46}, "sites": [["K", "1a", 0, 0, 0], ["K", "1a", 0.3503, 0, 0.6671], ["K", "1b", 0.0781, 0.5, 0.3795], ["Na", "1b", 0.7116, 0.5, 0.7045], ["Ag", "2c", 0.544, 0.2498, 0.1976], ["P", "1a", 0.7968, 0, 0.461], ["P", "1b", 0.3053, 0.5, 0.9238]], "relaxed_in": "r²SCAN+rVV10", "starting_structure": "a calculated one from the Open Quantum Materials Database"}, "ground_state": {"method": "r²SCAN+rVV10", "program": "dft", "energy_above_hull_meV_per_atom": 19, "magnetic_order": "none"}, "notes_on_the_results": {"notes": ["Without the coupling, neither edge is a threefold level that lies clear of the other bands, so no split-off energy is given.", "Spins at the valence edge: the band's two branches lie within 1 meV of each other. Near the zone-boundary point k = (0.5, 0, −0.5) they have no splitting that is linear in k, or one with a coefficient under 0.05 eV Å. The fit gives about 0.011, which is too small to be resolved here.", "Spins at the conduction edge: the band's two branches lie within 1 meV of each other. Near Γ they part by 2αk, with a linear coefficient α of 0.17 eV Å along [0 1 0], 0.06 roughly along [3 0 2], and next to nothing at right angles to both. The spins mix Rashba's pattern with Dresselhaus's. Their component along any one axis makes up at most 90% of their squared length, with each direction of k weighted by its splitting squared. Rashba's pattern makes up 53% of the spins' squared length, with the same weights."]}, "run_times": {"this_property": ["r²SCAN single point, 2 runs (8 atoms): 10 s (40 k-points) and 18 s (180 k-points) on 4 vCPUs (Intel Xeon).", "r²SCAN single point with band energies, 2 runs (8 atoms, 40 k-points): 13 s (bands at 10 k-points) and 28 s (bands at 111 k-points) on 4 vCPUs (Intel Xeon).", "r²SCAN+SOC single point with band energies (8 atoms, 40 k-points, with a search for the band edges over many further k-points): 32 s on 16 vCPUs (Intel Xeon).", "Together these used 13 vCPU-minutes."]}}